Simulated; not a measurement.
{"formula": "Sc2WRu3", "space_group": "P-3m1", "property": "electric field gradients and quadrupole couplings", "method": {"name": "r²SCAN", "program": "dft", "known_error": "In our tests on 74 crystals, 83 quadrupole couplings of various elements lay typically 10% from the measured ones, and within 25% four times in five, though small ones can be far off."}, "notes": ["The gradients are for atoms at rest. Vzz is the tensor's principal value of largest size. A coupling is the size of eQVzz/h, for the isotope's tabulated quadrupole moment Q (Stone, IAEA, INDC(NDS)-0833, 2021). A site's number counts its element's sites in the structure's order.", "Spin–orbit coupling is left out, which can move the gradients at and beside W. In our tests it moved some heavy elements' by next to nothing, and Bi's in Bi₂Se₃ by over half.", "We haven't compared a gradient at W with measurement, so the known error doesn't cover it."], "caution": "Some of these results are doubtful; see the notes after them.", "values": {"sites": {"Sc": {"Vzz_1e21_V_per_m2": -0.24, "asymmetry": 0.0, "Vzz_axis": "along c (towards a neighbouring Ru)", "isotope": "45Sc", "quadrupole_coupling_size_MHz": 1.28, "highest_NQR_line_MHz": 0.273}, "W": {"Vzz_1e21_V_per_m2": 1.04, "asymmetry": 0.0}, "Ru1": {"Vzz_1e21_V_per_m2": -3.29, "asymmetry": 0.0, "isotope": "101Ru", "quadrupole_coupling_size_MHz": 36.6, "highest_NQR_line_MHz": 11.0}, "Ru2": {"Vzz_1e21_V_per_m2": 0.89, "asymmetry": 0.0, "isotope": "101Ru", "quadrupole_coupling_size_MHz": 9.9, "highest_NQR_line_MHz": 2.97}}}, "structure": {"cell": {"a": 4.452, "c": 5.465}, "sites": [["Sc", "2d", "1/3", "2/3", 0.3371], ["W", "1a", 0, 0, 0], ["Ru", "1b", 0, 0, 0.5], ["Ru", "2d", "1/3", "2/3", 0.848]], "relaxed_in": "r²SCAN", "starting_structure": "a guess, made by putting other elements into another crystal's structure, and relaxing or resizing it with learned potentials"}, "ground_state": {"method": "r²SCAN", "program": "dft", "energy_above_hull_meV_per_atom": 6, "magnetic_order": "none"}, "notes_on_the_results": {"notes": ["At W, Ru1 and Ru2, a coarser mesh of k-points may change the gradient by up to a quarter, or by 0.04 × 10²¹ V/m² where it is small.", "The remaining notes are on the crystal's structure and ground state.", "Learned potentials relaxed some other structures of this formula and put them higher, and DFT didn't calculate them, so one may still be lower."]}, "run_times": {"this_property": ["r²SCAN single point with electric field gradients (6 atoms, 3,888 k-points): 13 s on 16 vCPUs (Intel Xeon).", "r²SCAN single point with electric field gradients (6 atoms, 2,304 k-points): 13 s on 4 vCPUs (AMD EPYC).", "Together these used 4.3 vCPU-minutes."]}}